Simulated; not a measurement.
{"formula": "PrCo2B2C", "space_group": "I4/mmm", "property": "magnetic ordering temperature, exchange couplings and magnons", "method": {"name": "r²SCAN linear response, with a classical Monte Carlo", "program": "Our DFT code and UppASD 6.0.2"}, "notes": ["The spins are turned slightly, with all the electrons free to relax, and the energy is mapped on E = −Σ J e·e over pairs of unit vectors, so a positive J favours parallel spins.", "The Curie–Weiss temperature is much rougher than an ordering temperature, and can have the wrong sign where couplings compete.", "A coupling's neighbours are the number of such pairs that an atom of its first site has, on average.", "The remaining notes are on the crystal's structure and ground state.", "Pr is calculated as trivalent, with its 4f electrons held in the core, so their moment and levels are left out. Its PAW file is pslibrary's, regenerated with an added f projector that was set by agreement with VASP.", "r²SCAN puts the magnetic metals Cr, Fe and Co too low in energy beside many of their compounds, so one that has been made can seem unstable, most of all where that element is among its competing phases.", "r²SCAN can give a metal moments that are too large, or that the real one lacks, and can choose the wrong order."], "caution": "Some of these results are doubtful; see the notes after them.", "values": {"neel_temperature_without_4f_moments_K": 786, "mean_field_temperature_without_4f_moments_K": 924, "curie_weiss_temperature_without_4f_moments_K": 181, "model_keeps_the_order": true, "magnon_bandwidth_meV": 725, "fastest_magnon_speed_km_per_s": 150, "slowest_magnon_speed_km_per_s": 120, "mean_spins_with_what_they_induce_μB": {"Co": 0.95}, "chief_couplings": [{"pair": "Co–Co", "distance_Å": 2.59, "neighbours": 4, "spins": "parallel", "J_meV": 29.7}, {"pair": "Co–Co", "distance_Å": 3.66, "neighbours": 4, "spins": "parallel", "J_meV": -4.5}, {"pair": "Co–Co", "distance_Å": 5.17, "neighbours": 4, "spins": "parallel", "J_meV": 8.7}, {"pair": "Co–Co", "distance_Å": 5.17, "neighbours": 2, "spins": "opposed", "J_meV": -4.2}, {"pair": "Co–Co", "distance_Å": 5.78, "neighbours": 8, "spins": "opposed", "J_meV": -6.2}, {"pair": "Co–Co", "distance_Å": 5.78, "neighbours": 8, "spins": "parallel", "J_meV": 0.8}, {"pair": "Co–Co", "distance_Å": 6.33, "neighbours": 4, "spins": "opposed", "J_meV": -5.2}, {"pair": "Co–Co", "distance_Å": 6.33, "neighbours": 4, "spins": "opposed", "J_meV": -2.0}, {"pair": "Co–Co", "distance_Å": 7.75, "neighbours": 4, "spins": "parallel", "J_meV": 0.7}, {"pair": "Co–Co", "distance_Å": 7.75, "neighbours": 16, "spins": "opposed", "J_meV": -0.4}]}, "structure": {"cell": {"a": 3.657, "c": 10.328}, "sites": [["Pr", "2a", 0, 0, 0], ["Co", "4d", 0, 0.5, 0.25], ["B", "4e", 0, 0, 0.3542], ["C", "2b", 0, 0, 0.5]], "relaxed_in": "r²SCAN", "starting_structure": "a calculated one from the Materials Project"}, "measured": ["The measured magnetic order of its Pr atoms is antiferromagnetic (quoted by Falconi et al., arXiv:1009.4437, 2010). The calculation holds the 4f electrons of Pr in the core, and so leaves out their moments.", "A real order can be non-collinear, or repeat over a longer distance than any of the few arrangements that are calculated."], "ground_state": {"method": "r²SCAN", "program": "our DFT code", "energy_above_hull_meV_per_atom": 86, "magnetic_order_without_4f_moments": "antiferromagnetic"}, "notes_on_the_results": {"notes": ["The state that began with all its spins parallel has moments of quite other sizes, and lies 47 meV per spin above this order in r²SCAN, which is far less than in the model. So its spins don't follow the model, and none of these values can be relied on.", "In this calculation it is a metal. The moment on B (0.10 μB) counts as induced, and not as a spin. Induced moments are by Hirshfeld's partitioning. The 4f spins of Pr are left out, since those electrons are held in the core. So these results are for the other spins alone. In the real crystal the 4f spins couple to those, which can change the order, its temperature and its magnons, most where the other spins' own couplings are weak.", "All of one atom's couplings add up to: Co +239 meV. In such a sum each counts as positive where it favours this order. The model fades them out between 12 and 24 Å, and each sum is of the faded ones, though the chief couplings are given whole. In the model, parallel spins lie 96 meV per spin above this order, with the structure held.", "In the model this order is stable against every small turn, so no spiral, canting or other order lies lower.", "Moments this small change their size as they turn, which the model leaves out, so the temperatures may be wrong by a factor of two or more.", "The magnons are from linear spin-wave theory without anisotropy. The higher magnons would be broadened by the electrons' spin flips. The model holds these small moments at a fixed size, so its magnons may be far off.", "The response is on a k-mesh of 980 points, with a smearing of 0.1 eV.", "A metal's distant couplings converge slowly. In our test on 142 metals of up to 16 atoms, by the force theorem, a k-mesh 1.5 times as fine, with the couplings faded out by 36 Å, changed the mean-field temperature by a median 1%. It changed those stiffnesses and magnon speeds that we would give as values by a median 3%, and one in ten by over 14%, and it reversed the order's stability against small turns in 9 of the metals."]}, "run_times": {"this_property": ["Our DFT code, r²SCAN single point (12 atoms, 128 k-points, spin-polarised, light settings): 12 s on 4 vCPUs (AMD EPYC).", "Our DFT code, r²SCAN single point with exchange couplings (12 atoms, 980 k-points, spin-polarised): 13 min on 8 vCPUs (Intel Xeon).", "UppASD, classical Heisenberg Monte Carlo temperature scan with the model's ground state and spin waves (4 spins and 3,400 couplings per cell, supercells of some thousands of spins): 5.0 min on 4 vCPUs (AMD EPYC).", "Together these used 2.1 vCPU-hours."]}}